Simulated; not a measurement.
{"title": "Hydrogen abstraction by a radical, on θ-TaN(0001), with a full layer of NH in the places of the next N: first Ta(NtBu)(NEt₂)₃ binds at N–H and loses NEt₂ as HNEt₂; and in this step the radical NH₂ takes a hydrogen from the grafted group's NEt₂", "sort": "hydrogen abstraction by a radical", "process": "Steps of this sort occur in a plasma's half-cycle of atomic layer deposition. These molecules and this surface are one of many combinations that were calculated for comparison, and need not be a working process.", "equation": "N–Ta(NtBu)(NEt₂)₂* + NH₂ → N–Ta(NtBu)(NEt₂)(NEtCHMe)* + NH₃", "notation": "A star marks what is bound to the surface. The atoms before a grafted atom count the surface's hydrogens that its ligands have taken, and it may be bonded to more. NtBu is tert-butylimido and NEt₂ is diethylamido.", "surface": "θ-TaN(0001), with a full layer of NH in the places of the next N, carrying the product of N–H* + Ta(NtBu)(NEt₂)₃ → N–Ta(NtBu)(NEt₂)₂* + HNEt₂. Its Ta atom is bonded to one N of the face's own", "molecules": ["Ta(NtBu)(NEt₂)₃, (tert-butylimido)tris(diethylamido)tantalum (TBTDET)", "NH₂, amino radical"], "series": [{"series": "on several surfaces: first Ta(NtBu)(NEt₂)₃ binds at X–H and loses NEt₂ as HNEt₂; and in this step the radical NH₂ takes a hydrogen from the grafted group's NEt₂", "what_changes": "the surface", "here": "θ-TaN(0001), with a full layer of NH in the places of the next N"}, {"series": "on θ-TaN(0001), with a full layer of NH in the places of the next N: first Ta(NtBu)(NEt₂)₃ binds at N–H and loses NEt₂ as HNEt₂; and in this step the radical R takes a hydrogen from the grafted group's NEt₂", "what_changes": "the radical R", "here": "NH₂"}], "method": {"slab": "The slab was cut from the bulk crystal, with 7 atomic layers, and Ta outermost on both sides. The lowest 3 are held at the bulk's places. The cell has r²SCAN+rVV10's own lattice constants. θ-TaN has the structure of WC, and isn't the usual hexagonal phase, ε. Barrier films are mostly cubic or amorphous. The full, ordered layer is an idealised ending. For this record DFT relaxed all but the 36 held atoms of the slab's 152 (Ta₄₉C₁₂H₄₀N₅₁), in a periodic cell of 10.15 by 10.15 Å at 120° (0.89 nm²) that is 30 Å high.", "dft": "Plane-wave PAW DFT in our DFT code, with a cutoff of 510 eV (around which the plane waves fade out), a 3×3 mesh of k-points shifted from Γ by 0.5 and 0.5 of a step, Gaussian smearing of 0.2 eV and a dipole correction. Each gas is one molecule in a box, at the same cutoff. Structures were converged on r²SCAN+rVV10's own forces, to 0.03 eV/Å unless a doubt says otherwise, by our optimiser, in which a learned potential only chooses the next point. Each energy is then a single point with a search for lower electronic states, magnetic ones included. The values in rev-vdW-DF2 and RPBE are such single points on r²SCAN+rVV10's structures, and not those methods' own minima or saddles. RPBE has no dispersion term, so can put a state that dispersion binds, as it does a large adsorbed molecule, far too high.", "search": "The radical was set down by rule at the 2 most open sites, and the path was sought in DFT from there, with no wider search. Each saddle has a negative curvature in DFT, and was followed down on both sides. Another path, or another reaction altogether, may exist.", "zero_point_terms": "They are harmonic, from the vibrations of 11 atoms at and around the reacting bonds, with all the others held. Each is for r²SCAN+rVV10's own states, and needn't suit a method whose value is between others.", "warnings": "The optimiser's points go through the program's interface for dynamics, which can warn of a trajectory's energy whenever the search jumps to an unrelated structure. A real change of electronic state at a given structure shows against its single point, and is then listed as a doubt."}, "known_errors": ["This sort of step hasn't been checked against measurements. Where 17 of our saddles' energies from the gas were set against experiments, mostly for small molecules on silicon and metals, r²SCAN+rVV10 was off by 0.38 eV on average (70% of their mean size), and too low in 16. On the same structures the error was 0.30 eV (55%) in rev-vdW-DF2, 0.28 eV (51%) in RPBE.", "On our structures, mostly of non-metals, VASP's single points repeated 133 of r²SCAN+rVV10's barriers to 0.008 eV on average (1% of their mean size), and 159 reaction energies to 0.012 eV (1%). A finer k-mesh moved such values by under 0.01 eV on average (under 1%), and by 0.17 eV at most.", "Energies are electronic ones, extrapolated to no smearing, with no zero-point, thermal or entropy terms and no spin–orbit coupling. They hold for this slab and coverage, and the slab's size wasn't varied for this case."], "doubts": ["Some of these results are doubtful; see the notes after them."], "reacting_bonds": {"site_and_mechanism": "from a CH₂ bonded to one C and one N", "bonds_to_form": ["N153–H147"], "bonds_to_break": ["C139–H147"]}, "outcome": "One saddle was found on the path. The path's largest rise is from the path's end to the products apart.", "values": [{"quantity": "barrier", "definition": "The energy of the saddle less that of the path's start.", "eV": {"r²SCAN+rVV10": 0.03, "rev-vdW-DF2": 0.02, "RPBE": 0.14}, "agreement": "The slab's 2 methods with dispersion span 0.01 eV.", "zero_point_term_to_add_eV": {"r²SCAN+rVV10": -0.04}}, {"quantity": "saddle's energy from the gas", "definition": "The energy of the saddle less that of the reactants apart. It's negative where the saddle lies below the gas's level.", "eV": {"r²SCAN+rVV10": -0.22, "rev-vdW-DF2": -0.36, "RPBE": -0.04}, "agreement": "The slab's 2 methods with dispersion agree on the sign, and span 0.14 eV, or 64% of r²SCAN+rVV10's value. RPBE, without dispersion, has the same sign as r²SCAN+rVV10.", "zero_point_term_to_add_eV": {"r²SCAN+rVV10": 0.0}}, {"quantity": "reverse barrier", "definition": "The energy of the saddle less that of the path's end.", "eV": {"r²SCAN+rVV10": 0.96, "rev-vdW-DF2": 1.0, "RPBE": 1.1}, "agreement": "The slab's 2 methods with dispersion span 0.04 eV, or 4% of r²SCAN+rVV10's value.", "zero_point_term_to_add_eV": {"r²SCAN+rVV10": -0.08}}, {"quantity": "largest rise", "definition": "Each method's own largest rise from one state to a later one, between the reactants and the products, among the states that it calculated. In r²SCAN+rVV10 it's from the path's end to the products apart.", "eV": {"r²SCAN+rVV10": 0.2, "rev-vdW-DF2": 0.16, "RPBE": 0.14}, "agreement": "The slab's 2 methods with dispersion span 0.04 eV, or 20% of r²SCAN+rVV10's value.", "zero_point_term_to_add_eV": {"r²SCAN+rVV10": -0.05}}, {"quantity": "adsorption energy", "definition": "The energy of the path's start less that of the reactants apart. It's negative where the gas binds, before it reacts. That state is only where the aimed path led, and no other place was searched.", "eV": {"r²SCAN+rVV10": -0.25, "rev-vdW-DF2": -0.38, "RPBE": -0.18}, "agreement": "The slab's 2 methods with dispersion agree on the sign, and span 0.13 eV, or 52% of r²SCAN+rVV10's value. RPBE, without dispersion, has the same sign as r²SCAN+rVV10.", "zero_point_term_to_add_eV": {"r²SCAN+rVV10": 0.04}}, {"quantity": "reaction energy", "definition": "The energy of the products apart less that of the reactants apart. It's negative where the step releases energy. The surface after was relaxed from this path's end, and may not be in its lowest form.", "eV": {"r²SCAN+rVV10": -0.98, "rev-vdW-DF2": -1.2, "RPBE": -1.2}, "agreement": "The slab's 2 methods with dispersion agree on the sign, and span 0.22 eV, or 22% of r²SCAN+rVV10's value. RPBE, without dispersion, has the same sign as r²SCAN+rVV10.", "zero_point_term_to_add_eV": {"r²SCAN+rVV10": 0.04}}, {"quantity": "reaction energy to the lowest product found", "definition": "The same equation's energy, to the lowest product of a separate search over sites and conformers, which was built by rule and relaxed by DFT. No path to that product was calculated. Its route or site, before it relaxed: from a CH₂ bonded to one C and one N. In it C126 is bonded to H134, N125 and C127.", "eV": null, "withheld_because": ["That product isn't the equation's radical. It has relaxed to an imine, with its electron in the metal, and its Ta bonded to two more of the face's NH."]}, {"quantity": "reaction energy before anything leaves", "definition": "The energy of the path's end less that of the reactants apart.", "eV": {"r²SCAN+rVV10": -1.18, "rev-vdW-DF2": -1.36, "RPBE": -1.14}, "agreement": "The slab's 2 methods with dispersion agree on the sign, and span 0.18 eV, or 15% of r²SCAN+rVV10's value. RPBE, without dispersion, has the same sign as r²SCAN+rVV10.", "zero_point_term_to_add_eV": {"r²SCAN+rVV10": 0.08}}, {"quantity": "desorption energy of what leaves", "definition": "The energy of the products apart less that of the path's end. It includes the surface's relaxation afterwards, and no barrier to it was searched for.", "eV": {"r²SCAN+rVV10": 0.2, "rev-vdW-DF2": 0.16, "RPBE": -0.06}, "agreement": "The slab's 2 methods with dispersion agree on the sign, and span 0.04 eV, or 20% of r²SCAN+rVV10's value. RPBE, without dispersion, has the opposite sign to r²SCAN+rVV10.", "zero_point_term_to_add_eV": {"r²SCAN+rVV10": -0.05}}], "rate_constants": {"about": "log₁₀ of rates in s⁻¹ over one saddle at one site, by harmonic transition-state theory. Each takes its method's energies, and r²SCAN+rVV10's quantum vibrations of the atoms that the zero-point terms cover, with those under 50 cm⁻¹ raised to that. The spread is that of the methods with dispersion. It isn't the whole error, since tunnelling, other paths, anharmonic motion and the other atoms' entropy are left out. None is given where a barrier is too low for the theory, or from a molecule that the method binds by under 3kT. They haven't been checked against measurements, and aren't rates of growth or etching.", "tables": [{"of": "From the gas over the saddle. It's for a free site and an ideal gas at 1 Torr, and holds while adsorbed molecules mostly desorb again. None is given where they would mostly fill the site.", "rates": [{"celsius": 400, "log10_per_second": {"r²SCAN+rVV10": 4.8, "rev-vdW-DF2": null, "RPBE": 3.5}}]}, {"of": "Backwards from the path's end over the saddle. The molecule can desorb instead, so this doesn't rank gases by how readily they react.", "rates": [{"celsius": 100, "log10_per_second": {"r²SCAN+rVV10": -0.4, "rev-vdW-DF2": -0.9, "RPBE": null}, "spread_in_decades": 0.5}, {"celsius": 200, "log10_per_second": {"r²SCAN+rVV10": 2.0, "rev-vdW-DF2": null, "RPBE": null}}, {"celsius": 300, "log10_per_second": {"r²SCAN+rVV10": 3.5, "rev-vdW-DF2": null, "RPBE": null}}]}]}, "notes": ["rev-vdW-DF2's values are less sure, since the program warned of the path's end (unconfirmed state).", "In rev-vdW-DF2 the atoms' moments differ much from r²SCAN+rVV10's in the surface before the step, the path's start, the saddle, the path's end and the surface after the step.", "RPBE's values are less sure, since the program warned of the path's end (unconfirmed state).", "In RPBE the atoms' moments differ much from r²SCAN+rVV10's in the surface before the step, the path's start, the saddle, the path's end and the surface after the step."], "states": {"about": "All of these are r²SCAN+rVV10's, unless a key names another method. An atom's number is its place in the cell, and a bonded neighbour is any atom within about 1.3 times the sum of the covalent radii, which at a saddle can be a mere contact. Energies count from the surface before the step, with any arriving gas far away. An imaginary wavenumber is from DFT's curvature along a direction that the optimiser's model gave, so its size is a lower limit. Stiff vibrations are the harmonic ones above 1300 cm⁻¹, of the atoms around the reacting bonds alone. Atoms' moments are Hirshfeld's. Where a molecule has no bound empty level, its LUMO is a state of its box. The dipole is the whole cell's, and is positive where its positive end is on top.", "in_order": [{"state": "the surface before the step", "is": "a minimum", "lengths_Å": {"C139–H147": 1.1}, "bonded_neighbours_Å": {"C139": "H146 1.09, H147 1.10, N140 1.46, C138 1.53", "H147": "C139 1.10"}, "bader_charges_e": {"C139": 0.4, "H147": -0.03}, "moments_muB": {"cell": 0.07, "C139": 0.0, "H147": 0.0}, "work_function_eV": 2.97, "dipole_e_Å": 1.12}, {"state": "the arriving gas", "is": "a molecule of NH₂", "stiff_vibrations_per_cm": [1533, 3361, 3453], "bonded_neighbours_Å": {"N153": "H154 1.03, H155 1.03"}, "bader_charges_e": {"N153": -0.67}, "moments_muB": {"molecule": 1.0, "N153": 0.9}, "homo_lumo_gap_eV": {"r²SCAN+rVV10": 3.94}}, {"state": "the path's start", "is": "a minimum", "energy_eV": -0.25, "lengths_Å": {"N153–H147": 2.16, "C139–H147": 1.11}, "bonded_neighbours_Å": {"C139": "H146 1.09, H147 1.11, N140 1.46, C138 1.53", "H147": "C139 1.11", "N153": "H155 1.03, H154 1.03"}, "bader_charges_e": {"C139": 0.37, "H147": 0.04, "N153": -0.8, "sum over the atoms from the gas": -0.17}, "moments_muB": {"cell": 0.35, "C139": 0.03, "H147": 0.01, "N153": 0.7}, "work_function_eV": 3.66, "dipole_e_Å": 0.78}, {"state": "the saddle", "is": "a saddle", "energy_eV": -0.22, "lengths_Å": {"N153–H147": 1.56, "C139–H147": 1.19}, "angles_deg": {"C139–H147–N153": 165}, "imaginary_wavenumber_per_cm": 308, "bonded_neighbours_Å": {"C139": "H146 1.09, H147 1.19, N140 1.43, C138 1.52", "H147": "C139 1.19", "N153": "H155 1.02, H154 1.03"}, "bader_charges_e": {"C139": 0.34, "H147": 0.16, "N153": -0.86}, "moments_muB": {"cell": 0.49, "C139": 0.15, "H147": 0.03, "N153": 0.56}, "work_function_eV": 3.58, "dipole_e_Å": 0.81}, {"state": "the path's end", "is": "a minimum", "energy_eV": -1.18, "lengths_Å": {"N153–H147": 1.02, "C139–H147": 2.47}, "bonded_neighbours_Å": {"C139": "H146 1.08, N140 1.36, C138 1.49", "H147": "N153 1.02", "N153": "H155 1.01, H154 1.01, H147 1.02"}, "bader_charges_e": {"C139": 0.43, "H147": 0.36, "N153": -1.07}, "moments_muB": {"cell": 1.34, "C139": 0.37, "H147": 0.01, "N153": 0.01}, "work_function_eV": 2.9, "dipole_e_Å": 1.15}, {"state": "the surface after the step", "is": "a minimum", "stiff_vibrations_per_cm": [1378, 1416, 1453, 1468, 2952, 3005, 3104, 3178], "bonded_neighbours_Å": {"C139": "H146 1.08, N140 1.35, C138 1.49"}, "bader_charges_e": {"C139": 0.46}, "moments_muB": {"cell": 1.29, "C139": 0.37}, "work_function_eV": 2.7, "dipole_e_Å": 1.25}, {"state": "the leaving gas", "is": "a molecule of NH₃", "lengths_Å": {"N153–H147": 1.01}, "stiff_vibrations_per_cm": [1669, 1671, 3473, 3593, 3593], "bonded_neighbours_Å": {"H147": "N153 1.01", "N153": "H147 1.01, H154 1.01, H155 1.01"}, "bader_charges_e": {"H147": 0.35, "N153": -1.05}, "homo_lumo_gap_eV": {"r²SCAN+rVV10": 6.23}}]}, "structures": {"about": "Positions in Å of the reacting groups and the atoms that hold them, with the vacuum along +z. The slab is periodic in its plane, so two bonded atoms may be printed a cell apart. The minima and saddles are r²SCAN+rVV10's.", "the path's start": "C138 1.49 3.19 19.14; C139 0.63 4.43 19.36; N140 -0.71 4.37 18.78; H146 1.13 5.30 18.93; H147 0.59 4.60 20.45; N153 1.32 4.10 22.42; H154 2.22 4.60 22.36; H155 0.74 4.76 22.94", "the saddle": "C138 1.46 3.16 19.15; C139 0.59 4.39 19.37; N140 -0.73 4.37 18.82; H146 1.10 5.29 19.01; H147 0.58 4.49 20.56; N153 0.89 4.38 22.08; H154 1.78 4.89 22.08; H155 0.22 5.10 22.40", "the path's end": "C138 1.49 3.08 19.29; C139 0.68 4.30 19.03; N140 -0.66 4.31 18.80; H146 1.18 5.25 18.85; H147 1.14 4.62 21.44; N153 1.44 4.29 22.35; H154 2.46 4.27 22.33; H155 1.19 5.01 23.02"}, "notes_on_the_results": {"doubts": ["The program warned of the electronic state or energy of the lowest product (unconfirmed state).", "This path's product lies 1.3 eV above the lowest that was found in r²SCAN+rVV10, so the rise to it is this path's alone, and the step's may be far lower.", "The single point of the surface before the step has a force of 0.08 eV/Å, where the run that made its structure had 0.01.", "The program warned of the electronic state or energy of the surface before the step (changed order, unconfirmed state).", "The program warned of the electronic state or energy of the path's end (unconfirmed state).", "The program warned of the electronic state or energy of the surface after the step (unconfirmed state)."]}, "run_times": ["search for the lowest product with the learned potential PET-MAD and D3(BJ), 2 runs (155 to 168 atoms): 598 to 1,272 s each on 16 vCPUs (AMD EPYC).", "first guesses at the step's saddles with the learned potential PET-MAD and D3(BJ) (168 atoms): 547 s on 16 vCPUs (Intel Xeon).", "relaxations with a learned potential, and not DFT (152 atoms): 71 s on one shared H100.", "checks of the proposed structures with the learned potential PET-MAD and D3(BJ) (168 atoms): 108 s on 8 vCPUs (AMD EPYC).", "r²SCAN+rVV10 relaxation in our DFT code, with the learned potential PET-MAD choosing the steps (108 atoms): 159 s on 16 vCPUs (AMD EPYC).", "r²SCAN+rVV10 single point in our DFT code, with a search for lower electronic states (108 atoms): 7,406 s on 16 vCPUs (AMD EPYC).", "r²SCAN+rVV10 relaxation of a molecule in our DFT code, with the learned potential PET-MAD choosing the steps (60 atoms): 490 s on 16 vCPUs (AMD EPYC).", "r²SCAN+rVV10 single point of a molecule in our DFT code, with a search for lower electronic states (60 atoms): 112 s on 16 vCPUs (AMD EPYC).", "r²SCAN+rVV10 relaxation in our DFT code, with the learned potential PET-MAD choosing the steps, 10 runs (151 to 152 atoms): 2,674 to 15,980 s each on 32 vCPUs (AMD EPYC, Intel Xeon).", "r²SCAN+rVV10 single point in our DFT code, with a search for lower electronic states, 13 runs (151 to 155 atoms): 2,733 to 11,847 s each on 32 vCPUs (AMD EPYC, Intel Xeon, Intel Xeon Platinum 8259CL).", "r²SCAN+rVV10 relaxation of a molecule in our DFT code, with the learned potential PET-MAD choosing the steps, 2 runs (3 to 4 atoms): 30 to 33 s each on 8 vCPUs (AMD EPYC, Intel Xeon).", "r²SCAN+rVV10 single point of a molecule in our DFT code, with a search for lower electronic states, 2 runs (3 to 4 atoms): 23 to 26 s each on 8 vCPUs (AMD EPYC, AMD EPYC 9755).", "r²SCAN+rVV10 search for saddles and their ends in our DFT code, with the learned potential PET-MAD choosing the steps (155 atoms): 16,834 s on 32 vCPUs (AMD EPYC).", "rev-vdW-DF2 single point in our DFT code, with a search for lower electronic states, 2 runs (151 to 152 atoms): 327 to 334 s each on 32 vCPUs (AMD EPYC).", "RPBE single point in our DFT code, with a search for lower electronic states, 2 runs (151 to 152 atoms): 996 to 1,299 s each on 32 vCPUs (Intel Xeon).", "rev-vdW-DF2 single point of a molecule in our DFT code, with a search for lower electronic states, 2 runs (3 to 4 atoms): 13 to 21 s each on 8 vCPUs (AMD EPYC, Intel Xeon).", "RPBE single point of a molecule in our DFT code, with a search for lower electronic states, 2 runs (3 to 4 atoms): 11 to 15 s each on 8 vCPUs (AMD EPYC, Intel Xeon).", "rev-vdW-DF2 single points on 4 structures in our DFT code, with a search for lower electronic states (155 atoms): 2,032 s on 32 vCPUs (AMD EPYC).", "RPBE single points on 4 structures in our DFT code, with a search for lower electronic states (155 atoms): 5,015 s on 32 vCPUs (Intel Xeon).", "r²SCAN+rVV10 force constants by finite differences in our DFT code, 5 runs (151 to 155 atoms): 3,802 to 11,634 s each on 32 vCPUs (AMD EPYC, Intel Xeon).", "r²SCAN+rVV10 force constants by finite differences in our DFT code, 2 runs (3 to 4 atoms): 62 to 85 s each on 8 vCPUs (AMD EPYC, Intel Xeon)."]}